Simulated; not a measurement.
{"formula": "BaSrMgSbP", "space_group": "Cmc2_1", "property": "surface energy and band edges", "of": {"face": "(0 1 0)", "termination": "Ba, with P at 1.03 Å beneath it as cut"}, "method": {"name": "r²SCAN+rVV10 on a slab, with HSE06 for the band edges that are marked so", "program": "dft", "known_error": "In our tests on ten faces, ionisation energies were on average 0.4 eV off in HSE06 and 0.8 in r²SCAN, and up to 1.1 and 1.7 too low (MgO), and seven faces' affinities 0.3 and 0.4 eV off on average, and up to 0.9 and 1.2; the surface energy is untested."}, "notes": ["The cut breaks 10.8 Ba–P (3.29 Å) bonds per nm², for the two new faces together.", "The slab is bare and stoichiometric. A learned potential (PET-OMat) chose its cut and starting positions, from which r²SCAN+rVV10 relaxed it, with its middle held. A reconstruction may have been missed.", "The values leave out spin–orbit coupling.", "The remaining notes are on the crystal's structure and ground state.", "Without spin–orbit coupling, a narrow gap in r²SCAN+rVV10 of a compound of Sb, Te, Hg or Tl can be too wide as well as too narrow."], "values": {"surface_energy_J_per_m2": 0.79, "ionisation_energy_eV": 2.16, "electron_affinity_eV": 1.24, "ionisation_energy_hse06_eV": 2.27, "electron_affinity_hse06_eV": 1.09, "gap_at_face_eV": 0.92, "tensile_surface_stress_averaged_over_directions_N_per_m": -0.7, "outer_atoms_move_out_from_slab_middle_A": {"Ba": -0.31}}, "structure": {"cell": {"a": 4.579, "b": 17.342, "c": 8.055}, "sites": [["Ba", "4a", 0, 0.2185, 0], ["Sr", "4a", 0, 0.0365, 0.3668], ["Mg", "4a", 0, 0.4062, 0.2059], ["Sb", "4a", 0, 0.4329, 0.572], ["P", "4a", 0, 0.1592, 0.6277]], "relaxed_in": "r²SCAN+rVV10", "starting_structure": "a calculated one from the Open Quantum Materials Database", "slab": {"atoms": 30, "thickness_A": 26.0, "surface_cell": {"a": 4.58, "b": 8.06, "gamma": 90.0}}}, "ground_state": {"method": "r²SCAN+rVV10", "program": "dft", "energy_above_hull_meV_per_atom": 19, "magnetic_order": "none"}, "run_times": {"this_property": ["The learned potential PET-OMat, first guess at the structure, which DFT may not use (10 atoms): 8 s on 4 vCPUs (Intel Xeon).", "The learned potential PET-OMat, screening and relaxations of candidate slabs, 3 runs (at most 128 atoms): from 33 s (1 face) to 4.8 min (13 faces) on 16 vCPUs, summing to 6.2 min.", "r²SCAN+rVV10 relaxation in a fixed cell, 6 runs (cell with vacuum): from 21 s (20 atoms, 15 k-points, 5 steps) to 4.0 min (80 atoms, 6 k-points, 6 steps) on 16 vCPUs (Intel Xeon), summing to 9.0 min.", "r²SCAN+rVV10 single point, 8 runs (cell with vacuum): from 19 s (20 atoms, 28 k-points) to 2.3 min (80 atoms, 8 k-points) on 16 vCPUs (Intel Xeon), summing to 6.6 min.", "r²SCAN+rVV10 single point, 4 runs: from 22 s (20 atoms, 8 k-points, cell with vacuum) to 40 s (10 atoms, 120 k-points) on 4 vCPUs (Intel Xeon), summing to 2.3 min.", "r²SCAN+rVV10 single point with band energies, 3 runs (cell with vacuum): from 95 s (30 atoms, 28 k-points, bands at 22 k-points) to 5.9 min (80 atoms, 8 k-points, bands at 14 k-points) on 16 vCPUs (Intel Xeon), summing to 11 min.", "r²SCAN+rVV10 single point with band energies, 2 runs (10 atoms, bands at 1 k-point): 20 s (48 k-points) and 25 s (80 k-points) on 4 vCPUs (Intel Xeon).", "HSE06 single point (10 atoms, 48 k-points): 19 s on 16 vCPUs (AMD EPYC).", "HSE06 single point, 3 runs (cell with vacuum): from 67 s (20 atoms, 8 k-points) to 2.4 min (50 atoms, 2 k-points) on 16 vCPUs (Intel Xeon), summing to 5.1 min.", "Together these used 10 vCPU-hours.", "These runs were for 3 cuts of its faces together."]}}